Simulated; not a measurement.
{"formula": "Ba3Ge2As4", "space_group": "C2/c", "property": "electric field gradients and quadrupole couplings", "method": {"name": "r²SCAN+rVV10", "program": "dft", "known_error": "In our tests on 74 crystals, 83 quadrupole couplings of various elements lay typically 10% from the measured ones, and within 25% four times in five, though small ones can be far off."}, "notes": ["The gradients are for atoms at rest. Vzz is the tensor's principal value of largest size. A coupling is the size of eQVzz/h, for the isotope's tabulated quadrupole moment Q (Stone, IAEA, INDC(NDS)-0833, 2021). A site's number counts its element's sites in the structure's order."], "caution": "Some of these results are doubtful; see the notes after them.", "structure": {"cell": {"a": 15.773, "b": 9.06, "c": 7.822, "beta": 88.31}, "sites": [["Ba", "4e", 0, 0.0172, 0.25], ["Ba", "8f", 0.1303, 0.3938, 0.8963], ["Ge", "8f", 0.1889, 0.1541, 0.5075], ["As", "8f", 0.0573, 0.2782, 0.5063], ["As", "8f", 0.2135, 0.0665, 0.8237]], "relaxed_in": "r²SCAN+rVV10", "starting_structure": "a calculated one from the Alexandria database"}, "values": {"sites": {"Ba1": {"Vzz_1e21_V_per_m2": -11.0, "asymmetry": 0.88, "isotope": "137Ba", "quadrupole_coupling_size_MHz": 63.0, "highest_NQR_line_MHz": 35.3}, "Ba2": {"Vzz_1e21_V_per_m2": 6.76, "asymmetry": 0.78, "isotope": "137Ba", "quadrupole_coupling_size_MHz": 38.6, "highest_NQR_line_MHz": 21.2}, "Ge": {"Vzz_1e21_V_per_m2": 8.79, "asymmetry": 0.87, "isotope": "73Ge", "quadrupole_coupling_size_MHz": 41.7, "highest_NQR_line_MHz": 6.49}, "As1": {"Vzz_1e21_V_per_m2": 19.3, "asymmetry": 0.17, "Vzz_axis": "towards a neighbouring Ge", "isotope": "75As", "quadrupole_coupling_size_MHz": 145, "highest_NQR_line_MHz": 73.1}, "As2": {"Vzz_1e21_V_per_m2": 24.1, "asymmetry": 0.76, "Vzz_axis": "at 19° to its shortest bond (to Ge)", "isotope": "75As", "quadrupole_coupling_size_MHz": 181, "highest_NQR_line_MHz": 99.0}}}, "ground_state": {"method": "r²SCAN+rVV10", "program": "dft", "energy_above_hull_meV_per_atom": 85, "magnetic_order": "none"}, "notes_on_the_results": {"notes": ["By Löwdin's projections, As1's p orbital along the axis of Vzz holds 1.05 electrons, and the two across it 1.41 each on average; As2's p orbital along the axis of Vzz holds 0.98 electrons, and the two across it 1.39 each on average. These counts move charge from anions to cations, so they compare only between sites with like neighbours, and to about 0.03 electron. In our tests such counts followed large changes of a gradient, but not always those of about 10%.", "Where the asymmetry is near 1, Vzz's sign and axis say little.", "The remaining notes are on the crystal's structure and ground state.", "The crystal lies 85 meV per atom above another structure of this formula, one built by analogy with a form of Ba₃Si₂As₄, in space group C2/c too but with its atoms arranged differently.", "In r²SCAN+rVV10, a gap as narrow as this crystal's is often half the real one, or less."]}, "run_times": {"this_property": ["r²SCAN+rVV10 single point with electric field gradients (18 atoms, 64 k-points): 16 s on 16 vCPUs (Intel Xeon).", "r²SCAN+rVV10 single point (18 atoms, 64 k-points): 41 s on 16 vCPUs (Intel Xeon).", "Together these used 15 vCPU-minutes."]}}